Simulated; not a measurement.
{"formula": "SrEu2SbBr3", "space_group": "P4/mmm", "property": "Mössbauer parameters", "of": {"nucleus": "151Eu"}, "method": {"name": "r²SCAN+rVV10", "program": "dft", "known_error": "In our tests its isomer shifts missed 26 measured ones by 1.3 mm/s on average, of a range of 14."}, "notes": ["The parameters are for atoms at rest. Velocities are for the γ ray of 21.54 keV. The coupling is eQVzz, for the ground level's tabulated quadrupole moment Q of +903 mb (Stone, IAEA, INDC(NDS)-0833, 2021).", "The isomer shift is against EuF₃, from the density at the nucleus by a straight line that is fitted to the measured shifts of 26 sites. It spreads the shifts of Eu(II) about half as widely again as they are measured. For Eu(III) it has held only in oxides and a fluoride. Beside Cl and Br, r²SCAN left that ion partly divalent, and its shift 4 mm/s too low. We haven't compared this nucleus's calculated couplings with measured ones.", "Spin–orbit coupling is left out, which can move the gradients at and beside Eu and Sb. In our tests it moved some heavy elements' by next to nothing, and Bi's in Bi₂Se₃ by over half.", "The gradients are those of the magnetic state, whose order, uneven filling of the orbitals or slight distortion can give a site a gradient or an asymmetry that the structure's symmetry forbids.", "In a metal, Eu that is really trivalent or of intermediate valence can come out too nearly divalent, with a shift that is several mm/s too low.", "The remaining notes are on the crystal's structure and ground state.", "r²SCAN can make the volume of a compound of divalent Eu 5% too small."], "caution": "The crystal's structure or ground state is in some doubt; see the notes after the results.", "values": {"sites": {"Eu": {"isomer_shift_mm_per_s": -12.7, "quadrupole_coupling_mm_per_s": -25.21, "Vzz_1e21_V_per_m2": -20.1, "asymmetry": 0.04, "Vzz_axis": "at right angles to c (towards a neighbouring Sb)"}}}, "structure": {"cell": {"a": 6.297, "c": 6.336}, "sites": [["Sr", "1a", 0, 0, 0], ["Eu", "2e", 0, 0.5, 0.5], ["Sb", "1b", 0, 0, 0.5], ["Br", "1d", 0.5, 0.5, 0.5], ["Br", "2f", 0, 0.5, 0]], "relaxed_in": "r²SCAN+rVV10", "starting_structure": "a calculated one from the Open Quantum Materials Database"}, "ground_state": {"method": "r²SCAN+rVV10", "program": "dft", "energy_above_hull_meV_per_atom": 52, "magnetic_order": "ferromagnetic", "kind_of_order_is_decided_in_this_method": false}, "notes_on_the_results": {"notes": ["No hyperfine field is given, since in our tests at Eu and Gd its contact part was 3 to 8 times the whole measured field.", "The remaining notes are on the crystal's structure and ground state.", "The magnetic order is undecided, since the lowest states are too close to rank with confidence.", "r²SCAN puts europium's filled 4f states too high, which often closes a gap, and then makes its magnetic order unreliable. In that functional the crystal's electrons nearly fill whole bands, so the real one may well be a semiconductor.", "Spin–orbit coupling takes the ground state's density of states at the Fermi level from 0.02 to 0.10 per eV per atom.", "r²SCAN+rVV10 can choose the wrong magnetic order in a metal."]}, "run_times": {"this_property": ["r²SCAN+rVV10 single point with electric field gradients, 2 runs (7 atoms, spin-polarised): 43 s (686 k-points) and 62 s (1,458 k-points) on 16 vCPUs (Intel Xeon)."]}}